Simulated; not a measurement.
{"formula": "Rb2ZrF6", "space_group": "P-3m1", "property": "the electronic and static permittivities, Born charges and optical vibrations at Γ", "method": {"name": "the dielectric response, starting from the crystal as relaxed in r²SCAN+rVV10", "program": "our DFT code", "run_in": "r²SCAN+rVV10", "as_run": ["Our DFT code calculated the response to a field by perturbation theory in r²SCAN, and the vibrations at Γ from displacements in r²SCAN+rVV10, for the relaxed crystal."], "by_quantity": ["birefringence: r²SCAN, of the electrons alone, at long wavelengths; in size", "electronic permittivity: r²SCAN", "refractive index: r²SCAN, of the electrons alone, at long wavelengths"], "in_general": "Perturbation theory gives the electronic permittivity and, except in most magnets, the Born charges. Where it can't take the ground state's functional, another stands in. Harmonic vibrations give the ions' part. Against measurements, r²SCAN's electronic permittivity was typically 5% off (HSE06's 2%), at worst 31% high or 66% low, and the top frequency 3%. Across 120 crystals, r²SCAN's static permittivity was typically 4% off below 20, and 21% above. Our DFT code gives the electrons' response and force constants. A repeat uses VASP. Our own scripts take slopes where runs give only forces or Berry phases, impose symmetry and sum rules, find the modes, and apply Gonze and Lee's formulas."}, "notes": ["Our DFT code calculated the response to a field by perturbation theory in r²SCAN, and the vibrations at Γ from displacements in r²SCAN+rVV10, for the relaxed crystal."], "values": {"electronic_permittivity": "2.2 (in r²SCAN)", "static_permittivity": 7.2, "refractive_index": "1.482 (in r²SCAN)", "birefringence": "0.02 (in r²SCAN)", "lowest_optical_vibration_at_Γ_in_cm⁻¹": 55, "highest_vibration_at_Γ_without_the_longitudinal_shift_in_cm⁻¹": 582, "highest_vibration_at_Γ_with_the_longitudinal_shift_in_cm⁻¹": 589}, "structure": {"cell": {"a": 6.064, "c": 4.698}, "sites": [["Rb", "2d", "1/3", "2/3", 0.297], ["Zr", "1a", 0, 0, 0], ["F", "6i", 0.1608, 0.8392, 0.7666]], "relaxed_in": "r²SCAN+rVV10", "starting_structure": "a measured one from the Crystallography Open Database"}, "notes_on_the_results": {"notes": ["Electronic permittivity ε∞, with the ions held: 2.21 in the plane of a and b and 2.16 along c, with a mean of 2.20. Well below the gap and above the vibrations, the mean gives a refractive index of 1.482, and the birefringence is 0.020, with the lower index for a field along c.", "Born charges in e, as means over directions: Rb +1.28, Zr +4.38, F −1.16 (principal values −1.85, −0.83 and −0.79).", "Static permittivity, with the ions free and the cell held: 7.22 in the plane of a and b and 7.14 along c, with a mean of 7.19. Of the 4.99 that the ions add to the mean, 2.41 comes from the vibration at 101 cm⁻¹ (kinetic energy 53% Rb, 35% F and 12% Zr), 0.81 from that at 98 cm⁻¹ (55% Rb, 26% F and 19% Zr) and 0.63 from that at 159 cm⁻¹ (66% F and 34% Zr). The polar vibrations' mean frequency, weighted by what each adds and taken over inverse squares, is 118 cm⁻¹.", "Optical vibrations at Γ, without the longitudinal shift, in cm⁻¹: 55, 82, 84 (×2), 95 (×2), 98*, 101* (×2), 150* (×2), 157, 159*, 216* (×2), 232 (×2), 252, 469 (×2), 495*, 505* (×2), 582. Those marked * are infrared-active. The lowest one's kinetic energy is 100% F, and the highest one's 100% F. With the field that a long polar wave brings, the highest frequency in any direction is 589 cm⁻¹, and that vibration's kinetic energy is 68% F and 32% Zr."]}, "run_times": {"this_calculation": ["Our DFT code, r²SCAN+rVV10 finite-difference Γ-point phonons with their ground state (9 atoms, 80 k-points): 3.5 min on 16 vCPUs (AMD EPYC).", "Our DFT code, r²SCAN DFPT permittivity and Born charges with their ground state (9 atoms, 80 k-points): 37 s on 4 vCPUs (AMD EPYC).", "Together these used 58 vCPU-minutes."]}}